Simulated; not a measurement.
{"formula": "LaAcAs2", "space_group": "R-3m", "property": "spin–orbit splittings at the band edges", "method": {"name": "r²SCAN with spin–orbit coupling", "program": "dft", "known_error": "In our tests on 11 semiconductors with no atom heavier than tellurium, r²SCAN's split-off energies were typically 5% under the measured ones (in Carrier and Wei, arXiv:cond-mat/0403409), while its gaps are usually too narrow, and its spin splittings have had only one test against measurement (Sakano et al., arXiv:1205.3005)."}, "notes": ["The bands, and so the gap, were made self-consistent with spin–orbit coupling, with no atom moved.", "The crystal has an inversion, which with time reversal keeps every level twofold, so no band's spins are split.", "The ground state's gap with the coupling is from another run, whose band edges were sought in another way.", "Coordinates of k are in the reciprocal axes of the conventional cell.", "The remaining notes are on the crystal's structure and ground state.", "With spin–orbit coupling a gap in r²SCAN+rVV10 is usually too narrow, so it needn't be nearer the real one than the gap without."], "caution": "Some of these results are doubtful; see the notes after them.", "structure": {"cell": {"a": 4.452, "c": 21.817}, "sites": [["La", "3a", 0, 0, 0], ["Ac", "3b", 0, 0, 0.5], ["As", "6c", 0, 0, 0.2532]], "relaxed_in": "r²SCAN+rVV10", "starting_structure": "a calculated one from the Alexandria database"}, "values": {"r²SCAN_gap_without_the_coupling_eV": 0.18, "r²SCAN_gap_with_the_coupling_eV": 0.06, "valence_top_at": "Γ", "conduction_bottom_at": "zone-boundary point k = (0, 0.5, 1)", "valence_split_off_energy_eV": 0.36, "valence_spin_splitting_meV": 0, "valence_spin_splitting_coefficient_α_eV_Å": 0, "conduction_spin_splitting_meV": 0, "conduction_spin_splitting_coefficient_α_eV_Å": 0}, "ground_state": {"method": "r²SCAN+rVV10", "program": "dft", "energy_above_hull_meV_per_atom": 7, "magnetic_order": "none"}, "notes_on_the_results": {"notes": ["In so narrow a gap the coupling may have inverted the bands, which this calculation doesn't check.", "Without the coupling, the valence edge at Γ has three levels within 4.1 meV. With it, the second pair of levels there lies 6.3 meV lower than the first, and the third 367 meV lower. That fits one threefold level which the crystal field has split, with a split-off energy of 364 meV, though the levels' orbitals weren't examined.", "Without the coupling, the conduction edge isn't a threefold level that lies clear of the other bands, so it gets no split-off energy.", "The remaining notes are on the crystal's structure and ground state.", "In r²SCAN+rVV10, a gap as narrow as this crystal's is often half the real one, or less."]}, "run_times": {"this_property": ["r²SCAN single point, 2 runs (4 atoms): 2 s (108 k-points) and 4 s (338 k-points) on 4 vCPUs (AMD EPYC).", "r²SCAN single point with band energies, 2 runs (4 atoms, 196 k-points): 4 s (bands at 9 k-points) and 5 s (bands at 99 k-points) on 4 vCPUs (AMD EPYC).", "r²SCAN+SOC single point with band energies (4 atoms, 108 k-points, with a search for the band edges over many further k-points): 44 s on 16 vCPUs (Intel Xeon).", "Together these used 13 vCPU-minutes."]}}